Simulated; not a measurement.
{"formula": "Li2CaSiO4", "space_group": "I-42m", "property": "dielectric response", "method": {"name": "r²SCAN perturbation theory, at 0 K", "program": "dft", "known_error": "In our tests against measurements, in r²SCAN, electronic permittivities of main-group and closed-shell compounds were typically 4% too high (65 crystals), and static ones under 20 were 4% off (85, mostly measured at room temperature)."}, "notes": ["The indices and the reflectance, at normal incidence, hold well below the gap and above the vibrations, and the polarisability is by Clausius and Mossotti's relation. A single permittivity is a mean over directions, and the single index and the reflectance follow from the mean electronic permittivity. The principal indices are listed lowest first, and the birefringence is their spread.", "Tensors have x along a and y in the plane of a and b, and a Born tensor is that of the atom at its site's listed position, with a row for each direction of the field.", "The listed frequencies are harmonic, at Γ and transverse, with each degenerate set given once. Stability away from Γ wasn't calculated.", "The static permittivity is for a cell that keeps its shape, so it leaves out any part from a piezoelectric strain.", "The remaining notes are on the crystal's structure and ground state.", "The gap in r²SCAN is typically 20 to 30% too narrow, by our tests."], "values": {"static_permittivity": 9.14, "electronic_permittivity": 2.9, "ionic_permittivity": 6.24, "refractive_index": 1.7, "principal_refractive_indices": [1.696, 1.696, 1.717], "birefringence": 0.022, "reflectance_below_the_gap": 0.068, "electronic_polarisability_Å3_per_formula_unit": 7.56, "static_permittivity_tensor": [[7.74, 0, 0], [0, 7.74, 0], [0, 0, 11.9]], "electronic_permittivity_tensor": [[2.88, 0, 0], [0, 2.88, 0], [0, 0, 2.95]], "born_charges_e": [{"site": "Li", "mean": 1.0, "tensor": [[1.04, 0.03, 0], [-0.03, 1.04, 0], [0, 0, 0.93]]}, {"site": "Ca", "mean": 2.4, "tensor": [[2.35, 0, 0], [0, 2.35, 0], [0, 0, 2.5]]}, {"site": "Si", "mean": 2.98, "tensor": [[3.04, 0, 0], [0, 3.04, 0], [0, 0, 2.88]]}, {"site": "O", "mean": -1.85, "tensor": [[-1.87, -0.38, 0.14], [-0.38, -1.87, 0.14], [0.17, 0.17, -1.81]]}], "infrared_active_frequencies_cm-1": [194, 252, 278, 376, 469, 493, 528, 536, 872, 889], "permittivity_that_each_adds": [2.24, 1.91, 0.01, 0.48, 0.01, 0.39, 0.11, 0.52, 0.16, 0.39], "other_optical_frequencies_cm-1": [361, 367, 419, 438, 816], "highest_polar_longitudinal_frequency_cm-1": 1002}, "structure": {"cell": {"a": 5.029, "c": 6.459}, "sites": [["Li", "4d", 0, 0.5, 0.25], ["Ca", "2a", 0, 0, 0], ["Si", "2b", 0, 0, 0.5], ["O", "8i", 0.1905, 0.1905, 0.3571]], "relaxed_in": "r²SCAN", "starting_structure": "a measured one from the Crystallography Open Database"}, "ground_state": {"method": "r²SCAN", "program": "dft", "energy_above_hull_meV_per_atom": 0, "magnetic_order": "none"}, "notes_on_the_results": {"notes": ["Of the 6.24 that the ions add to the mean permittivity, 2.24 comes from the vibration at 194 cm⁻¹ (kinetic energy 69% Ca and 25% O), 1.91 from that at 252 cm⁻¹ (68% Ca and 25% O) and 0.52 from that at 536 cm⁻¹ (60% O, 22% Li and 17% Si). The polar vibrations' mean frequency, weighted by what each adds and taken over inverse squares, is 252 cm⁻¹.", "The lowest optical vibration's kinetic energy is 69% Ca and 25% O, and the highest one's 59% O and 41% Si."]}, "run_times": {"this_property": ["r²SCAN DFPT Γ-point phonons, permittivity and Born charges with their ground state (8 atoms, 5×5×5 k-mesh, further k-points of its own for the field's response): 25 s on 4 vCPUs (AMD EPYC)."]}}